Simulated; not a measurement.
{"formula": "ErPO4", "space_group": "I4_1/amd", "property": "the optical frequencies, with the atoms that move in each", "method": {"name": "lattice dynamics at Γ, starting from the crystal as relaxed in vdW-DF3-opt2", "program": "VASP 6.6.1", "run_in": "vdW-DF3-opt2", "as_run": ["VASP calculated the vibrations at Γ from displacements in vdW-DF3-opt2, for the relaxed crystal."], "in_general": "The harmonic frequencies at the zone centre of the primitive cell are calculated in the ground state's own method and magnetic order, for a metal or an insulator. They leave out the longitudinal shift, anharmonicity and the rest of the zone, so they can't show that a crystal is stable. Against 15 or more crystals' measurements, r²SCAN's and HSE06's highest frequency was typically 2 or 3% off, more if soft. Our DFT code gives the force constants, or VASP the forces on displaced atoms, from which our own scripts take them. The scripts impose the crystal's symmetry and the acoustic sum rule, and find the modes.", "caveats": ["Our PAW files hold the 4f electrons of Er in the core, as those of a trivalent ion, so its 4f moments and levels are left out unless a method treats that shell by name."]}, "notes": ["VASP calculated the vibrations at Γ from displacements in vdW-DF3-opt2, for the relaxed crystal."], "structure": {"origin_choice": 2, "cell": {"a": 6.84, "c": 5.998}, "sites": [["Er", "4a", 0, 0.75, 0.125], ["P", "4b", 0, 0.25, 0.375], ["O", "16h", 0, 0.0733, 0.213]], "relaxed_in": "vdW-DF3-opt2", "starting_structure": "a measured one from the Crystallography Open Database"}, "values": {"lowest_optical_vibration_at_Γ_in_cm⁻¹": 105, "highest_vibration_at_Γ_without_the_longitudinal_shift_in_cm⁻¹": 1035}, "notes_on_the_results": {"notes": ["Optical vibrations at Γ in cm⁻¹, each with the element that has the largest share of its kinetic energy: 105 (100% O), 130 (×2, 74% Er), 140 (95% Er), 180 (×2, 74% O), 201 (×2, 50% O), 227 (100% O), 263 (55% O), 301 (×2, 72% O), 307 (66% O), 308 (100% O), 334 (×2, 95% O), 398 (100% O), 469 (100% O), 491 (×2, 71% O), 541 (100% O), 551 (×2, 78% O), 611 (65% O), 634 (70% O), 956 (100% O), 963 (×2, 59% O), 969 (100% O), 993 (×2, 60% O), 1032 (56% O), 1035 (61% O). In a polar crystal these are the transverse frequencies.", "Each element's frequency in cm⁻¹, if one of its atoms moved in every primitive cell, all in step, with the other atoms held, as a root mean square over sites and directions: Er 153, P 713 and O 580. The root mean square of all the frequencies at Γ, with the three acoustic ones as zero, is 560 cm⁻¹."]}, "run_times": {"this_calculation": ["VASP, vdW-DF3-opt2 forces in one displaced cell for Γ phonons, 8 runs (12 atoms, 4×4×4 k-mesh): 46 to 90 s each on 16 vCPUs, summing to 8.8 min."]}}